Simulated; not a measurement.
{"formula": "CsYCdSe3", "space_group": "Cmcm", "property": "point defect", "of": {"defect": "Gd on Cd's site"}, "method": {"name": "HSE06 supercell at one k-point, with the atoms held where r²SCAN+rVV10 left them after a search in PBEsol, and corrected for its size, with the 4f electrons of Gd held in the core, as many as Gd³⁺ has", "program": "VASP 6.6.1, with our DFT code for the band gap and the permittivities, and pydefect 0.10.1 for the correction", "known_error": "This sort of defect wasn't checked systematically, but donors' levels deeper than 0.1 eV were 0.3 eV from measured ones on average, and anion vacancies' 0.5 eV; any level at which the 4f shell of Gd gains or loses an electron is missing, and so is any charge that needs one."}, "notes": ["Charges from +1 to −1 were calculated, in a supercell of 48 atoms whose images lie 10.2 Å apart. There, at one mean-value k-point, away from Γ, VASP relaxed ten defect structures with PBEsol, and then, with r²SCAN+rVV10, the best at each charge that the defect held. A relaxation stops, often at its first step in the second functional, once it is predicted to gain under 4 meV more in the first or 8 meV in the second, and that gain is counted. One that runs out of steps may have up to 50 meV left. The size correction (after Kumagai and Oba) uses a static permittivity of 7.0 to 13.3 by axis.", "The 4f electrons of Gd are held in the core, so any band edge, level or trapping that they would bring is left out.", "Only the nearest neighbours are listed, so longer bonds may be left out.", "The remaining notes are on the crystal's structure and ground state.", "The gap in r²SCAN+rVV10 is typically 20 to 30% too narrow, by our tests."], "caution": "Some of these results are doubtful; see the notes after them.", "structure": {"cell": {"a": 4.247, "b": 15.82, "c": 11.094}, "sites": [["Cs", "4c", 0, 0.2571, 0.25], ["Y", "4a", 0, 0, 0], ["Cd", "4c", 0, 0.5431, 0.25], ["Se", "4c", 0, 0.9407, 0.25], ["Se", "8f", 0, 0.379, 0.5444]], "relaxed_in": "r²SCAN+rVV10", "starting_structure": "a measured one from the Crystallography Open Database"}, "values": {"host_band_gap_eV": 3.14, "stable_charges": [1, 0, -1], "transition_levels": [{"charges": "+1/0", "above_valence_band_eV": 2.6, "below_conduction_band_eV": 0.53}, {"charges": "0/-1", "above_valence_band_eV": 3.1, "below_conduction_band_eV": 0.04}]}, "ground_state": {"method": "r²SCAN+rVV10", "program": "our DFT code", "energy_above_hull_meV_per_atom": 0, "magnetic_order": "none"}, "notes_on_the_results": {"notes": ["VASP then ran HSE06 on four of the defect's structures and on the perfect cell, with the atoms held. Those are the states that were stable in r²SCAN or might become so, and the hybrid hasn't tested any other charge. The valence-band top is the perfect cell's highest level, moved by r²SCAN's step from its k-point to the true top, and the gap of 3.1 eV is HSE06's by our DFT code.", "As the Fermi level rises through the gap, the defect's charge goes from +1 to 0, then −1. (+1/0) lies 2.60 eV above the valence-band top and 0.53 eV below the conduction-band bottom. (0/−1) lies 3.10 eV above the valence-band top and 0.04 eV below the conduction-band bottom.", "Counting from the valence-band top, the study from r²SCAN+rVV10's energies, in the same gap, has (+1/0) at 2.37 eV; (0/−1) unsettled at 3.11 eV. That study's energy at a charge of 0 isn't plain r²SCAN's, whose self-interaction tends to spread a carrier. The trapped electron's energy is taken from its orbital, as calculated in the same structure without that carrier. Not all of that study's levels are settled.", "At a charge of +1, it has 4 Se at 2.69 Å, where Cd had 4 Se at 2.59 to 2.67 Å, and lies 0.3 Å off the site. At a charge of 0, with one unpaired electron and 45% of the atoms' spin on one Gd, it has 4 Se at 2.74 Å, where Cd had 4 Se at 2.59 to 2.67 Å, and lies 0.3 Å off the site. At a charge of −1, it has 4 Se at 2.74 to 2.78 Å, where Cd had 4 Se at 2.59 to 2.67 Å, and lies 0.3 Å off the site.", "With self-interaction taken out, the study in r²SCAN traps an electron 0.77 eV from the conduction-band bottom, at a charge of 0. Methods can differ by half an eV or more on such a carrier, even on one structure.", "The level (0/−1) lies so near the conduction-band bottom that the charge −1 may not be stable. HSE06 often makes so wide a gap too narrow, by a few tenths of an eV or, in the widest, by over 2 eV, so levels may lie further from one edge or both than is given, and one just inside the true gap may be missed."]}, "run_times": {"this_property": ["Our DFT code, r²SCAN single point, 2 runs (12 atoms): 15 s (24 k-points) and 19 s (120 k-points) on 4 vCPUs (AMD EPYC).", "Our DFT code, r²SCAN single point with band energies (12 atoms, 24 k-points, bands at 49 k-points): 9 s on 16 vCPUs (Intel Xeon).", "Our DFT code, r²SCAN single point with band energies (12 atoms, 24 k-points, bands at 8 k-points): 12 s on 4 vCPUs (AMD EPYC).", "Our DFT code, HSE06 single point with band energies (12 atoms, 24 k-points, bands at 1 k-point): 77 s on 16 vCPUs (AMD EPYC).", "Our DFT code, r²SCAN single point with band energies (12 atoms, 81 k-points, bands at 4 k-points): 21 s on 4 vCPUs (Intel Xeon).", "Our DFT code, r²SCAN DFPT Γ-point phonons, permittivity and Born charges with their ground state (12 atoms, 40 k-points, further k-points of its own for the field's response): 59 s on 16 vCPUs (AMD EPYC).", "pydefect, finite-size charge corrections, 17 runs: 1 to 4 s each on 4 vCPUs, summing to 32 s.", "Its runs, timed or not, include those on the perfect crystal, and the semilocal search for the defect's structures."]}}